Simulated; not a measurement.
{"film": "amorphous SiO₂ of ordinary density, built by bond switching", "gas": "HF", "method": "Plane-wave PAW DFT in VASP 6.6.1, at Γ, in fixed periodic cells with one neutral molecule or atom of the gas. The learned potential PET-MAD-S 1.6, with D3, proposed the sites and paths, and chose the optimiser's steps. Any structure here was then relaxed on r²SCAN+rVV10's own forces, with a cutoff of 400 eV and VASP's standard PAW datasets for most non-metals. Those settings also gave the vibrations, and leave multiple bonds such as N₂'s about 1% too long. Energies are single points at those structures, with more accurate datasets and a cutoff of 600 eV, in r²SCAN+rVV10, rev-vdW-DF2, PBE0-D3(BJ) and r²SCAN. The last lacks long-range dispersion, and any of them may prefer another site or path than the first's. Spin is assumed to be absent. Energies have no zero-point or thermal term, unless they say so.", "cells": "The film is modelled by 5 periodic cells, with no surface, which were chosen from 12 for a low energy and a wide gap. Each was built from chosen groups, with no dangling bond, by Wooten, Winer and Weaire's bond switching on our own rough springs, at a chosen 2.2 g/cm³, so its chemistry is assumed, and a deposited film has more defects. The learned potential PET-MAD-S 1.6 then relaxed each, with or without a brief anneal, and kept whichever of 50 or more local disturbances lowered it, and r²SCAN+rVV10 relaxed it to zero stress. This case tried 5 of them, with their atoms relaxed again in VASP.", "check_against_measurements": "This case has no verdict of its own. r²SCAN+rVV10's medians, with zero-point energy, were compared with measurements by marks that were set beforehand. For He, Ne, H₂, O₂, Ar and N₂ in plain, melt-quenched amorphous SiO₂ they're 0.07 eV from silica glass's heats of solution on average, and five bind too strongly. That passes the mark of 0.1 eV, but is 64% of their mean size, so it shows little more than that they're small. SiO₂ of ordinary density that was built by bond switching does the same.", "known_errors": "These are in r²SCAN+rVV10, with percentages of the values' mean size. A case's cells scatter by 0.12 eV (33%) on average, as a standard deviation, so a median of five is itself rough. In cells of 22 films, nearly all of light elements, eight k-points, relaxing at the final settings, or single points in a second code (our DFT code) each moved the value by at most 0.006 eV (under 2%) on average, as did eight copies of the cell with one molecule, in the learned potential. A harder search from another seed found a site more than 0.05 eV lower in 1 of 30 cells, by 0.38 eV (57% of that one).", "film_alone": {"atoms_in_a_cell": {"Si": 36, "O": 72}, "density_g_per_cm3": 2.24, "median_gap_at_Γ_eV": {"r²SCAN+rVV10": 6.28, "rev-vdW-DF2": 5.5, "PBE0-D3(BJ)": 8.31, "r²SCAN": 6.41}}, "definitions": "A cell's energy of solution is that of moving one molecule or atom from the vacuum to the lowest site found in that cell, and is negative where it binds. The gas has to stay whole, with no new covalent bond, though it may bind to a metal's ion, and H₂O, NH₃, HF and H₂ to any cation. The potential relaxed it from dozens of starts in each cell, and r²SCAN+rVV10 from the lowest few of those. A real film also has rare sites that cells so small lack, which could hold the first of a gas more tightly. The gas's vibrations are harmonic, with the film held. One whose force constant is negative or under 0.05 eV/Å² is listed as soft, and is raised to that wherever it's used. The film's strain energy is that of its atoms as they stand, with the gas taken away, minus the relaxed film's. Two of the film's atoms count as bonded up to 0.33 Å beyond their covalent radii's sum, but not a metal to a metal, Si or Ge, nor two cations that only share an edge. A bond is listed as broken or made only if their distance also changes by more than 0.5 Å.", "cells_with_a_value": 5, "free_gas_in_r²SCAN+rVV10": {"bonds_Å": [0.929], "wavenumbers_per_cm": [4100]}, "median_energy_of_solution_eV": {"r²SCAN+rVV10": -0.59, "rev-vdW-DF2": -0.48, "PBE0-D3(BJ)": -0.45, "r²SCAN": -0.43}, "methods_with_dispersion_agree": {"on_the_sign": true, "spread_eV": 0.14, "as_a_percent_of_r²SCAN+rVV10's": 24}, "r²SCAN+rVV10's_median_with_the_gas's_zero-point_energy_eV": -0.52, "by_cell": {"cell 1": {"energy_above_the_free_gas_eV": {"r²SCAN+rVV10": -0.55, "rev-vdW-DF2": -0.42, "PBE0-D3(BJ)": -0.42, "r²SCAN": -0.39}, "r²SCAN+rVV10": {"zero-point_energy_above_the_free_gas's_eV": 0.07, "gas's_wavenumbers_per_cm": [60, 130, 180, 540, 700, 3640], "gas's_bonds_Å": [0.949], "nearest_contacts_Å": "H···O 1.76, H···O 2.43, H···O 2.74, H···Si 2.80, F···O 2.87, H···Si 2.89", "gas's_Bader_charge": -0.04, "from_its_centre_to_the_untouched_film's_nearest_atom_Å": 2.7, "film's_largest_move_Å": "O 0.12", "film's_strain_energy_eV": 0.06, "film's_bonds_changed": "none", "gas's_atoms_from_its_centre_Å": "F 0.01 0.03 -0.03; H -0.27 -0.65 0.57", "film's_atoms_within_4_Å_of_that_centre": "O -0.58 -2.23 1.26; O -1.75 0.28 2.26; O 1.28 2.29 1.20; O -0.61 -0.67 -2.81; O -1.91 -2.19 -0.98; O -1.24 2.72 1.03; Si 0.18 3.23 0.50; O 2.99 1.25 -0.48; Si -1.05 -2.15 -2.36; Si 2.76 1.68 1.05; O 0.16 3.23 -1.11; Si -2.25 1.80 1.86; O 1.50 1.61 -2.71; O 1.55 -1.68 2.65; Si -1.65 -3.07 0.35; O 2.98 0.36 1.92; Si 0.66 -2.89 2.13; O 0.31 -3.00 -2.07; O -1.12 1.93 -2.96; Si 0.26 2.67 -2.62; Si -1.49 0.47 -3.53; O -3.52 1.49 0.91; Si 2.88 1.93 -1.92"}}, "cell 2": {"energy_above_the_free_gas_eV": {"r²SCAN+rVV10": -0.6, "rev-vdW-DF2": -0.5, "PBE0-D3(BJ)": -0.49, "r²SCAN": -0.45}, "r²SCAN+rVV10": {"zero-point_energy_above_the_free_gas's_eV": 0.07, "gas's_wavenumbers_per_cm": [70, 110, 190, 630, 720, 3580], "gas's_bonds_Å": [0.951], "nearest_contacts_Å": "H···O 1.70, H···O 2.65, H···Si 2.81, H···O 2.86, H···Si 2.90, F···O 2.90", "gas's_Bader_charge": -0.04, "from_its_centre_to_the_untouched_film's_nearest_atom_Å": 2.63, "film's_largest_move_Å": "O 0.05", "film's_strain_energy_eV": 0.05, "film's_bonds_changed": "none", "gas's_atoms_from_its_centre_Å": "F 0.00 0.04 0.03; H 0.08 -0.72 -0.55", "film's_atoms_within_4_Å_of_that_centre": "O 0.24 -2.15 -1.44; O 2.09 1.79 -1.03; O 0.38 2.85 0.65; O 0.87 0.38 -2.83; Si 1.93 2.33 0.50; O 2.28 1.36 1.72; O -2.73 -0.73 1.50; Si 1.12 1.89 -2.33; O -0.27 2.63 -1.90; O 2.19 -2.49 0.19; O 2.20 -1.07 2.46; Si -0.55 3.48 -0.56; Si 1.18 -3.29 -0.74; O -1.94 -1.46 -2.72; Si -0.64 -2.40 -2.79; Si 2.28 0.43 3.02; O -3.59 1.32 -0.12; Si -3.64 0.62 1.33; Si 2.94 -2.17 1.56"}}, "cell 3": {"energy_above_the_free_gas_eV": {"r²SCAN+rVV10": -0.5, "rev-vdW-DF2": -0.43, "PBE0-D3(BJ)": -0.39, "r²SCAN": -0.36}, "r²SCAN+rVV10": {"zero-point_energy_above_the_free_gas's_eV": 0.07, "gas's_wavenumbers_per_cm": [50, 100, 170, 600, 710, 3650], "gas's_bonds_Å": [0.948], "nearest_contacts_Å": "H···O 1.75, H···Si 2.68, H···O 2.75, F···O 2.98, F···O 2.99, H···Si 3.10", "gas's_Bader_charge": -0.04, "from_its_centre_to_the_untouched_film's_nearest_atom_Å": 2.64, "film's_largest_move_Å": "O 0.12", "film's_strain_energy_eV": 0.06, "film's_bonds_changed": "none", "gas's_atoms_from_its_centre_Å": "F 0.01 -0.04 -0.03; H -0.18 0.73 0.49", "film's_atoms_within_4_Å_of_that_centre": "O -1.04 1.95 1.41; O -2.54 -0.26 1.49; O 0.97 1.51 -2.40; O 0.17 -0.91 -2.87; O -0.54 -1.23 2.91; Si -0.12 0.65 -3.22; Si -2.58 1.34 1.54; Si -1.96 -1.58 2.22; O -1.79 -2.67 1.06; O -0.72 -3.04 -1.38; O 0.73 -3.32 0.79; O 2.93 -1.86 0.38; O -1.70 0.92 -2.93; Si -0.75 -3.49 0.16; Si -0.84 -2.17 -2.72; Si 2.18 -3.25 0.09; O -2.37 -1.60 -2.70; O -3.50 1.88 0.35; Si -0.65 3.51 1.79"}}, "cell 4": {"energy_above_the_free_gas_eV": {"r²SCAN+rVV10": -0.63, "rev-vdW-DF2": -0.51, "PBE0-D3(BJ)": -0.5, "r²SCAN": -0.48}, "r²SCAN+rVV10": {"zero-point_energy_above_the_free_gas's_eV": 0.07, "gas's_wavenumbers_per_cm": [70, 110, 210, 670, 750, 3490], "gas's_bonds_Å": [0.955], "nearest_contacts_Å": "H···O 1.66, H···Si 2.79, H···O 2.81, F···O 2.88, H···Si 2.89, H···O 2.89", "gas's_Bader_charge": -0.04, "from_its_centre_to_the_untouched_film's_nearest_atom_Å": 2.6, "film's_largest_move_Å": "O 0.09", "film's_strain_energy_eV": 0.07, "film's_bonds_changed": "none", "gas's_atoms_from_its_centre_Å": "F 0.00 0.04 0.03; H 0.04 -0.67 -0.61", "film's_atoms_within_4_Å_of_that_centre": "O -0.11 -1.87 -1.74; O 1.95 2.13 0.38; O -1.93 1.23 1.85; O 0.48 -2.66 1.33; O -0.56 3.02 0.34; O -2.85 -1.03 0.95; Si -2.25 -0.30 2.24; O -0.98 -1.08 2.85; O 1.53 0.55 -2.76; Si -0.93 2.48 1.83; Si 0.90 3.13 -0.39; O 0.48 2.06 2.53; O -1.03 1.23 -2.95; Si 0.37 -1.95 2.80; O -2.74 -1.31 -1.60; Si -1.56 -1.93 -2.52; Si 0.49 1.77 -3.05; O 0.76 2.91 -1.97; Si 1.99 2.35 2.01; O 1.61 -0.98 3.18; Si 1.04 -3.04 -1.93; O 2.49 -2.41 -1.75; Si -3.41 -1.90 -0.25"}}, "cell 5": {"energy_above_the_free_gas_eV": {"r²SCAN+rVV10": -0.59, "rev-vdW-DF2": -0.48, "PBE0-D3(BJ)": -0.45, "r²SCAN": -0.43}, "r²SCAN+rVV10": {"zero-point_energy_above_the_free_gas's_eV": 0.07, "gas's_wavenumbers_per_cm": [70, 90, 230, 660, 810, 3430], "gas's_bonds_Å": [0.957], "nearest_contacts_Å": "H···O 1.62, H···Si 2.65, H···Si 2.77, H···O 2.81, H···O 2.83, F···O 2.86", "gas's_Bader_charge": -0.05, "from_its_centre_to_the_untouched_film's_nearest_atom_Å": 2.49, "film's_largest_move_Å": "O 0.12", "film's_strain_energy_eV": 0.07, "film's_bonds_changed": "none", "gas's_atoms_from_its_centre_Å": "F 0.03 -0.04 0.02; H -0.50 0.70 -0.29", "film's_atoms_within_4_Å_of_that_centre": "O -1.65 1.80 -0.58; O 1.22 -2.03 1.68; O 2.76 -0.90 -0.16; O 2.16 0.46 1.98; Si 2.42 -1.01 1.41; O 0.79 2.64 1.27; O -2.07 1.50 2.03; Si 1.29 1.70 2.50; Si -2.77 1.72 0.61; O -1.15 -2.91 1.11; O -1.40 -0.95 2.88; O 2.16 -0.17 -2.63; O -1.69 -1.06 -2.78; O -0.31 2.14 -2.73; Si 0.40 -3.33 1.22; Si 3.27 -0.07 -1.45; Si -1.43 0.62 3.22; O 0.06 1.19 3.41; Si -1.81 2.30 -2.14; O 0.38 -2.79 -2.37; Si -2.11 -2.27 2.25; O -3.79 0.50 0.37; O 1.12 3.67 -1.11"}}}, "run_times": ["r²SCAN+rVV10 relaxation and vibrations of the free gas, in VASP (2 atoms): 341 s on 16 vCPUs (Intel Xeon).", "single points in r²SCAN+rVV10, then rev-vdW-DF2, then r²SCAN, then PBE0-D3(BJ), in VASP, 16 runs (2 to 110 atoms): 238 to 1,744 s each on 16 vCPUs (AMD EPYC, Intel Xeon).", "r²SCAN+rVV10 relaxation of the film alone, in VASP, 7 runs (108 atoms): 242 to 429 s each on 16 vCPUs (AMD EPYC, Intel Xeon).", "the search for sites and paths with the learned potential PET-MAD-S 1.6, 5 runs (110 atoms): 2,066 to 5,202 s each on 16 vCPUs (AMD EPYC, Intel Xeon).", "r²SCAN+rVV10 relaxation of the gas at a site, in VASP, 20 runs (110 atoms): 177 to 634 s each on 16 vCPUs (AMD EPYC, Intel Xeon).", "r²SCAN+rVV10 search for the saddle at a top, in VASP, 47 runs (110 atoms): 361 to 4,405 s each on 16 vCPUs (AMD EPYC, Intel Xeon).", "r²SCAN+rVV10 relaxations from both sides of the highest top, in VASP, 5 runs (110 atoms): 715 to 1,785 s each on 16 vCPUs (AMD EPYC, Intel Xeon).", "single points in r²SCAN+rVV10, in VASP, 10 runs (108 atoms): 236 to 440 s each on 16 vCPUs (AMD EPYC, Intel Xeon).", "r²SCAN+rVV10 vibrations of the gas in the held film, in VASP, 10 runs (110 atoms): 608 to 1,320 s each on 16 vCPUs (AMD EPYC, Intel Xeon)."]}